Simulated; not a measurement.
{"material": "amorphous Tm₀.₇Al₀.₃O₀.₉₁N₀.₃₉ on GaN", "family": "amorphous insulators on GaN and silicon carbide", "design": {"channel": "GaN", "host": "Tm", "guest": "Al", "share": 0.3, "nitrogen": 0.3}, "what": "one cell of amorphous Tm₀.₇Al₀.₃O₀.₉₁N₀.₃₉", "formula": "Al14Tm32N18O42", "method": "Quenched from the melt with the learned potential PET-MAD, which also gave the vibrations, and relaxed with its cell in r²SCAN (our DFT code). The gap with vibrations is from one snapshot, so its difference from the gap at rest is noisy. A gap is at Γ. It passes over one filled level for every 20 anions, and up to as many empty ones that are spread over fewer than ten atoms. The optical permittivity is from r²SCAN in VASP.", "check_against_measurements": {"summary": "Barriers for holes were compared with 18 photoemission values from three groups, mostly of simple oxides on GaN. A change of insulator within one group's values was 0.63 eV off, against 1.03 eV for predicting no change, but among the metal oxides alone it was hardly better than predicting no change. Barriers for electrons failed the same check (1.6 eV off, no better than no change), and oxynitrides, the interface's own dipole and the other properties are unchecked.", "properties": {"barrier for holes": {"bar": "missed, with an error in a change of 0.63 eV, where 0.5 was allowed and predicting no change gives 1.03", "least_change_taken_as_resolved": "0.65 eV"}}, "failed": {"barrier for electrons": "an error in a change of 1.63 eV, against a bar of 0.50 and 1.60 for predicting no change"}}, "known_limit": "Against 12 measured cases on GaN and SiC, ten of this method's conduction edges were within about 0.8 eV, as often high as low. MgO's was about 3 eV too low, and that of an oxide of Al and Ti 1.5 eV too high. So a change in the barrier for electrons between insulators was no better than predicting none. Where our DFT code holds a lanthanide's 4f shell in the core, it uses pslibrary's PAW files with an added f projector. That projector was set by agreement with VASP, so a repeat in VASP isn't wholly independent.", "caveats": ["The learned potential treated Tm as Lu. DFT has Tm with its 4f shell in the core, so the edges leave out any 4f levels.", "By our own rule, a cell is partly crystallised if its cations' strongest Bragg peak is over half a perfect crystal's. Glassy ones have 0.15 to 0.4 of it, and some lie between.", "The hybrid's gaps of these glasses can miss those of real films by about 2 eV either way. Silica's is 9.9 eV against a measured 8.9 (Afanas'ev and Stesmans, 2000), and MgO's barriers on GaN are 2.3 eV for holes and 0.1 for electrons, against a measured 1.2 and 2.8 (Supardan and colleagues, 2019)."], "quench_ps": 14.1, "partly_crystallised": false, "density_g_cm3": 7.788, "optical_permittivity_zz": 4.201, "gap_ev": {"r2scan": 2.853, "hse06": 3.579, "dielectric_dependent_pbe0": 4.211, "dielectric_dependent_pbe0_with_vibrations": 4.174}, "cations": {"Al": {"anions_around": 4.214, "median_bond_angstrom": 1.839}, "Tm": {"anions_around": 6.125, "median_bond_angstrom": 2.279}}, "largest_force_left_ev_angstrom": 0.018, "structure_from_learned_potential": {"lattice_angstrom": [[11.265, 0.0, 0.0], [0.0, 11.265, 0.0], [0.0, 0.0, 11.265]], "sites_fractional": [["O", 0.0368, 0.766, 0.6775], ["Al", 0.9057, 0.808, 0.6021], ["Tm", 0.8976, 0.9864, 0.3373], ["Tm", 0.8056, 0.3379, 0.0336], ["Al", 0.128, 0.7192, 0.7974], ["Al", 0.3153, 0.1398, 0.1369], ["O", 0.6667, 0.3093, 0.1666], ["O", 0.1869, 0.4591, 0.5847], ["O", 0.099, 0.3751, 0.2817], ["N", 0.6517, 0.141, 0.4593], ["O", 0.6518, 0.4478, 0.69], ["O", 0.4277, 0.7662, 0.9743], ["Tm", 0.2987, 0.0377, 0.3819], ["Tm", 0.481, 0.9193, 0.0857], ["N", 0.3171, 0.0072, 0.0249], ["Tm", 0.7438, 0.6127, 0.699], ["Al", 0.6342, 0.753, 0.2504], ["Tm", 0.4858, 0.2653, 0.3806], ["Al", 0.4976, 0.4037, 0.6853], ["Al", 0.3998, 0.3585, 0.9277], ["O", 0.946, 0.9459, 0.5323], ["O", 0.568, 0.7073, 0.5352], ["O", 0.996, 0.3717, 0.0486], ["N", 0.0604, 0.591, 0.3798], ["N", 0.3132, 0.2576, 0.0257], ["Al", 0.3737, 0.7213, 0.2483], ["Tm", 0.8938, 0.6866, 0.3146], ["N", 0.3935, 0.4197, 0.3095], ["O", 0.8937, 0.0684, 0.1688], ["Tm", 0.1602, 0.9226, 0.1098], ["N", 0.9226, 0.3872, 0.4997], ["O", 0.8759, 0.4817, 0.2493], ["Tm", 0.114, 0.9893, 0.636], ["O", 0.9626, 0.1672, 0.3673], ["O", 0.4601, 0.8891, 0.7142], ["Tm", 0.6879, 0.4797, 0.2361], ["N", 0.1419, 0.8494, 0.8992], ["Tm", 0.3274, 0.9054, 0.852], ["Tm", 0.6788, 0.2247, 0.7997], ["N", 0.8511, 0.1928, 0.6335], ["O", 0.699, 0.7698, 0.1058], ["Tm", 0.2335, 0.482, 0.39], ["N", 0.2778, 0.6795, 0.7358], ["Tm", 0.4662, 0.0783, 0.6303], ["Tm", 0.2042, 0.1511, 0.9074], ["O", 0.0641, 0.0621, 0.0083], ["O", 0.626, 0.0276, 0.1636], ["O", 0.4468, 0.9567, 0.4786], ["N", 0.431, 0.125, 0.2518], ["Tm", 0.5616, 0.1904, 0.0789], ["Tm", 0.1564, 0.7676, 0.3785], ["O", 0.2181, 0.8945, 0.5052], ["O", 0.8637, 0.3023, 0.8505], ["O", 0.4255, 0.5021, 0.5799], ["O", 0.9592, 0.6722, 0.1277], ["O", 0.2715, 0.8522, 0.2514], ["Tm", 0.7237, 0.318, 0.538], ["Tm", 0.5725, 0.6253, 0.0084], ["O", 0.1843, 0.0929, 0.2234], ["Al", 0.7117, 0.761, 0.4894], ["Tm", 0.8361, 0.6988, 0.9944], ["O", 0.5418, 0.2875, 0.9093], ["O", 0.7368, 0.5196, 0.0382], ["O", 0.8779, 0.8786, 0.9394], ["Tm", 0.0312, 0.2002, 0.1917], ["N", 0.7343, 0.8667, 0.3607], ["O", 0.4971, 0.8339, 0.2591], ["O", 0.6817, 0.6921, 0.8588], ["O", 0.3362, 0.672, 0.4044], ["O", 0.0985, 0.1647, 0.5667], ["O", 0.7005, 0.6427, 0.3443], ["Al", 0.9754, 0.4383, 0.3586], ["Tm", 0.2408, 0.2614, 0.6468], ["Tm", 0.6295, 0.8719, 0.7909], ["Tm", 0.2954, 0.6282, 0.9618], ["O", 0.5425, 0.2605, 0.6453], ["N", 0.2595, 0.6107, 0.1669], ["O", 0.6256, 0.4097, 0.4067], ["Tm", 0.3936, 0.7894, 0.569], ["N", 0.5176, 0.6162, 0.2092], ["N", 0.4261, 0.4982, 0.0066], ["O", 0.6407, 0.0561, 0.7237], ["O", 0.0922, 0.2755, 0.7894], ["N", 0.7513, 0.836, 0.645], ["Tm", 0.7621, 0.0308, 0.5814], ["Al", 0.9505, 0.1987, 0.7607], ["Al", 0.395, 0.5027, 0.1692], ["Tm", 0.5851, 0.0007, 0.3452], ["N", 0.8546, 0.6707, 0.522], ["O", 0.7318, 0.167, 0.9795], ["O", 0.3489, 0.1903, 0.4987], ["O", 0.1092, 0.5917, 0.9087], ["N", 0.2818, 0.0784, 0.7404], ["O", 0.9117, 0.5465, 0.7539], ["Al", 0.9652, 0.2282, 0.5116], ["Al", 0.3004, 0.5268, 0.6799], ["N", 0.3527, 0.3972, 0.7721], ["O", 0.0137, 0.8482, 0.2911], ["Al", 0.0114, 0.951, 0.9031], ["Tm", 0.9984, 0.5516, 0.577], ["Tm", 0.0149, 0.431, 0.8641], ["Tm", 0.7669, 0.9958, 0.0482], ["Tm", 0.0749, 0.53, 0.1452], ["Tm", 0.5121, 0.5613, 0.4185], ["O", 0.5948, 0.9635, 0.9479], ["O", 0.9948, 0.0479, 0.7823]]}, "structure_after_r2scan": {"lattice_angstrom": [[11.337, -0.084, 0.14], [-0.084, 11.162, 0.2], [0.14, 0.2, 11.308]], "sites_fractional": [["O", 0.0322, 0.7786, 0.6849], ["Al", 0.9057, 0.8105, 0.5997], ["Tm", 0.9014, 0.9999, 0.3303], ["Tm", 0.818, 0.2836, 0.0602], ["Al", 0.1216, 0.7181, 0.8029], ["Al", 0.3068, 0.1323, 0.1332], ["O", 0.6602, 0.3042, 0.1749], ["O", 0.1927, 0.4648, 0.5804], ["O", 0.1008, 0.383, 0.2818], ["N", 0.6472, 0.1386, 0.4652], ["O", 0.6543, 0.4432, 0.701], ["O", 0.4246, 0.7609, 0.9704], ["Tm", 0.293, 0.0538, 0.3896], ["Tm", 0.4686, 0.9144, 0.0892], ["N", 0.3134, 0.0078, 0.0191], ["Tm", 0.7522, 0.6092, 0.7035], ["Al", 0.6367, 0.7521, 0.2485], ["Tm", 0.4936, 0.2667, 0.3714], ["Al", 0.4967, 0.4061, 0.6936], ["Al", 0.3891, 0.353, 0.9316], ["O", 0.9466, 0.9503, 0.5232], ["O", 0.5658, 0.7194, 0.5239], ["O", 0.9992, 0.365, 0.0566], ["N", 0.0612, 0.6, 0.3781], ["N", 0.2854, 0.2604, 0.03], ["Al", 0.3767, 0.7125, 0.2458], ["Tm", 0.8953, 0.6954, 0.3094], ["N", 0.3986, 0.4224, 0.3147], ["O", 0.8783, 0.1207, 0.158], ["Tm", 0.1501, 0.9099, 0.1086], ["N", 0.9269, 0.3911, 0.5013], ["O", 0.8832, 0.4939, 0.2505], ["Tm", 0.1121, 0.9867, 0.6351], ["O", 0.966, 0.1766, 0.3663], ["O", 0.4581, 0.8879, 0.7107], ["Tm", 0.6974, 0.4814, 0.2295], ["N", 0.137, 0.8465, 0.9017], ["Tm", 0.3235, 0.9033, 0.8501], ["Tm", 0.6734, 0.2277, 0.8053], ["N", 0.8547, 0.1942, 0.634], ["O", 0.7164, 0.7709, 0.1117], ["Tm", 0.235, 0.4877, 0.3811], ["N", 0.2692, 0.678, 0.7387], ["Tm", 0.4718, 0.0807, 0.6258], ["Tm", 0.1957, 0.1458, 0.9048], ["O", 0.0577, 0.0519, 0.0107], ["O", 0.6135, 0.0248, 0.163], ["O", 0.4395, 0.9626, 0.4762], ["N", 0.4228, 0.1281, 0.2469], ["Tm", 0.5509, 0.1925, 0.0841], ["Tm", 0.1601, 0.7748, 0.3728], ["O", 0.2166, 0.8942, 0.5025], ["O", 0.8651, 0.2867, 0.863], ["O", 0.4343, 0.5141, 0.5909], ["O", 0.9725, 0.6893, 0.1248], ["O", 0.2779, 0.8405, 0.2323], ["Tm", 0.7207, 0.3181, 0.5393], ["Tm", 0.5783, 0.6238, 0.0079], ["O", 0.1805, 0.0829, 0.2258], ["Al", 0.7151, 0.7634, 0.4874], ["Tm", 0.8442, 0.6937, 0.9942], ["O", 0.5229, 0.2732, 0.9078], ["O", 0.743, 0.5234, 0.0436], ["O", 0.8721, 0.88, 0.9376], ["Tm", 0.0506, 0.217, 0.193], ["N", 0.7421, 0.8723, 0.3546], ["O", 0.5, 0.8291, 0.264], ["O", 0.6891, 0.6899, 0.8588], ["O", 0.3353, 0.6712, 0.4029], ["O", 0.1056, 0.1659, 0.5558], ["O", 0.7022, 0.6431, 0.3448], ["Al", 0.9787, 0.4473, 0.3591], ["Tm", 0.2428, 0.2617, 0.6426], ["Tm", 0.6251, 0.8671, 0.7904], ["Tm", 0.3004, 0.6165, 0.9556], ["O", 0.5399, 0.2646, 0.6482], ["N", 0.2659, 0.5991, 0.1664], ["O", 0.6287, 0.4105, 0.4068], ["Tm", 0.3926, 0.7915, 0.5646], ["N", 0.523, 0.6162, 0.2055], ["N", 0.4352, 0.4893, 0.0071], ["O", 0.6404, 0.0571, 0.728], ["O", 0.0887, 0.2757, 0.7821], ["N", 0.7505, 0.8345, 0.6422], ["Tm", 0.7633, 0.032, 0.5836], ["Al", 0.9483, 0.1967, 0.7614], ["Al", 0.4019, 0.4987, 0.1689], ["Tm", 0.5837, 0.996, 0.347], ["N", 0.8579, 0.6733, 0.5218], ["O", 0.7114, 0.156, 0.9791], ["O", 0.356, 0.1964, 0.4969], ["O", 0.1042, 0.5862, 0.9237], ["N", 0.2775, 0.0766, 0.7338], ["O", 0.9193, 0.547, 0.7576], ["Al", 0.9698, 0.2315, 0.5112], ["Al", 0.2993, 0.5281, 0.6797], ["N", 0.3468, 0.3986, 0.7771], ["O", 0.0212, 0.8655, 0.2787], ["Al", 0.0079, 0.9472, 0.9033], ["Tm", 0.0044, 0.5528, 0.5753], ["Tm", 0.0106, 0.4223, 0.8712], ["Tm", 0.7557, 0.9831, 0.0523], ["Tm", 0.0766, 0.5362, 0.1369], ["Tm", 0.5171, 0.563, 0.4191], ["O", 0.5997, 0.939, 0.9562], ["O", 0.9979, 0.0476, 0.782]]}, "run_times": ["r²SCAN and HSE06 on the channel's crystal in our DFT code (4 atoms): 11 s on 16 vCPUs (Intel Xeon).", "melt, quench and vibrations of the glass with PET-MAD, 6 runs (106 atoms): 1,789 to 2,173 s each on 4 vCPUs (AMD EPYC).", "r²SCAN relaxation of the glass in our DFT code, 6 runs (106 atoms): 152 to 330 s each on 16 vCPUs (AMD EPYC, Intel Xeon).", "levels of the glass in our DFT code, once with HSE06 and twice with dielectric-dependent PBE0, 6 runs (106 atoms): 190 to 588 s each on 16 vCPUs (AMD EPYC, Intel Xeon).", "melt and quench of the insulator on the channel with PET-MAD, 10 runs (291 atoms): 1,271 to 1,626 s each on 16 vCPUs (AMD EPYC).", "r²SCAN relaxation of the stack in our DFT code, 10 runs (381 atoms): 532 to 1,026 s each on 16 vCPUs (AMD EPYC, Intel Xeon)."]}